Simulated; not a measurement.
{"material": "NiB on AlGaN₂(10-10)", "family": "contacts to nitride semiconductors", "design": {"semiconductor": "AlGaN2", "face": "(10-10)", "contact": "NiB"}, "name": "NiB on AlGaN₂(10-10)", "semiconductor": "AlGaN2", "semiconductor_face": "(10-10)", "contact": "NiB", "contact_structure": "relaxed from COD 9008947", "contact_space_group": "Cmcm", "spin": "none, so any magnetic order is left out", "terminating_element": null, "segregated_element": null, "method": "Periodic cells of alternating semiconductor and contact, each with two interfaces and its own orientation of the contact, which takes the strain. The learned potential PET-MAD chose each cell's endings and arrangement. Our DFT code then relaxed all but the semiconductor's middle in r²SCAN (PAW, 480 eV). A barrier joins r²SCAN's Fermi level to the bulk's HSE06 band edges through the electrostatic potential in that middle, with spin–orbit coupling in the valence edge. It is the named face's, and the interface energy is the mean of that face's and the opposite one's. The interface energy is against the bulk semiconductor and the strained contact, whose strain energy is the learned potential's, at the chemical potentials given, which are in the middle of any range that is left free, and against the pure element for any added atoms. That with no reservoir has each cell at the potentials that favour it least, of those that the two crystals allow with the difference between the two mixed elements held as given. A relaxation has settled once its forces are under 0.12 eV/Å and the next step promises under 0.03 eV, or once they are under 0.35 eV/Å and two steps have gained under 0.03 eV.", "check_against_measurements": {"summary": "This method failed its comparison with measurements on such contacts. Against published electron barriers of 13 contacts on GaN and AlN, it was 1.16 eV off (root mean square), though studies of n-type and p-type layers differ by more than that among themselves. Within one study, the difference between two contacts was 1.00 eV off, which is worse than the 0.42 eV of predicting none. AlGaN₂, BN, most compounds and interface energies are unchecked. That comparison came before the search was made to favour stoichiometric faces, and a rerun of most of its cases was still worse than predicting none. The calculated gaps of GaN and AlN are 3.15 and 5.61 eV, against a measured 3.43 (Liu et al., MRS Proceedings) and 6.02 (Physical Review B 82, 075208, 2010). So these values are this method's, and aren't known to be a real contact's.", "properties": {}}, "notes": ["this face is nonpolar, but the ordered crystal's two sides differ, so the barrier is one side's, and is rough, as the potential's slope in the semiconductor's middle is followed in a straight line to the face", "every interface is clean and at 0 K; the search lets the outer 3 to 4 Å of each crystal mix, which for a reactive metal can take up most or all of the contact, as that may be only 11 Å thick", "the search is short and can miss the lowest arrangement, and the barriers have no image lowering or band bending", "the k-mesh is shifted to leave out the zone's centre, so states at a band's very edge aren't sampled; a negative barrier means that the Fermi level lies in the band, and its size is rough", "VASP supplied the band edges' small steps from the k-mesh to the true extrema, and the spin–orbit shift", "the two mixed elements' chemical potentials differ as the energies of formation of AlN and GaN do, or as nearly as the contact allows", "in choosing the cells, any more or less N than a stoichiometric face has was priced at whichever end of the semiconductor's range of chemical potentials favours it least", "AlGaN₂ is an ordered crystal, which stands for the alloy with equal parts"], "electron_barrier_eV": 1.62, "hole_barrier_eV": 2.56, "hse06_band_gap_eV": 4.18, "interface_energy_J_per_m2": 1.35, "interface_energy_with_no_reservoir_J_per_m2": 1.41, "values_are": "means over the cells", "cells_without_a_result": 0, "barrier_standard_error_eV": 0.14, "barrier_standard_error_is": "from the 0.27 eV by which such a contact's cells usually scatter", "chemical_potentials_against_the_elements_eV": {"Al": -2.6, "Ga": -0.65, "N": -0.65, "Ni": -0.25, "B": -0.25}, "cells": [{"contact_face": "(021)", "contact_strains_percent": [-1.5, -5.1], "area_angstrom2": 64.1, "formula": "Al36B48Ga40N76Ni50", "electron_barrier_eV": 1.62, "hole_barrier_eV": 2.57, "interface_energy_J_per_m2": 1.3, "rough_electron_barrier_at_the_opposite_face_eV": 1.53, "k_mesh": [4, 4, 1], "largest_force_eV_per_angstrom": 0.072, "relaxation_settled": true, "thickest_mixed_layer_angstrom": 0.0, "contact_atoms": 98, "contact_atoms_over_3.6_angstrom_from_the_semiconductors": 58, "structure_from_the_learned_potential": {"lattice_angstrom": [[-6.291, 0.0, 0.0], [-3.145, -10.195, 0.0], [2.057, 0.988, 38.681]], "species": ["Ni", "Ni", "Ni", "Ni", "Ni", "B", "B", "B", "B", "B", "B", "B", "B", "B", "B", "Ni", "Ni", "Ni", "Ni", "Ni", "Ni", "Ni", "Ni", "Ni", "Ni", "B", "B", "B", "B", "Ga", "Ga", "Ga", "Ga", "N", "N", "N", "N", "N", "N", "N", "N", "Al", "Al", "Al", "Al", "Ga", "Ga", "Ga", "N", "Ga", "N", "N", "N", "N", "N", "N", "Al", "N", "Al", "Al", "Al", "N", "N", "N", "N", "Ga", "Ga", "Ga", "Ga", "Al", "N", "Al", "N", "Al", "N", "Al", "N", "Ga", "N", "Ga", "N", "Ga", "N", "Ga", "N", "Al", "N", "Al", "N", "Al", "N", "Al", "N", "Ga", "N", "Ga", "N", "Ga", "N", "Ga", "N", "Al", "N", "Al", "N", "Al", "N", "Al", "N", "Ga", "N", "Ga", "N", "Ga", "N", "Ga", "N", "Al", "N", "Al", "N", "Al", "N", "Al", "N", "Ga", "N", "Ga", "N", "Ga", "N", "Ga", "N", "Al", "N", "Al", "N", "Al", "N", "Al", "N", "Ga", "N", "Ga", "N", "Ga", "N", "Ga", "N", "Al", "Al", "Al", "Al", "N", "N", "N", "N", "N", "N", "N", "N", "Ga", "Ga", "Ga", "Ga", "Al", "Al", "Al", "Al", "N", "N", "N", "N", "N", "N", "N", "N", "Ga", "Ga", "Ga", "Ga", "B", "B", "B", "B", "Ni", "Ni", "Ni", "Ni", "Ni", "Ni", "Ni", "Ni", "Ni", "Ni", "B", "B", "B", "B", "B", "B", "B", "B", "B", "B", "Ni", "Ni", "Ni", "Ni", "Ni", "Ni", "Ni", "Ni", "Ni", "Ni", "B", "B", "B", "B", "B", "B", "B", "B", "B", "B", "Ni", "Ni", "Ni", "Ni", "Ni", "Ni", "Ni", "Ni", "Ni", "Ni", "B", "B", "B", "B", "B", "B", "B", "B", "B", "B", "Ni", "Ni", "Ni", "Ni", "Ni"], "cartesian_positions_angstrom": [[-0.456, -0.394, -17.713], [-7.397, -6.474, -17.69], [-2.994, -4.436, -17.678], [-5.513, -8.497, -17.653], [-4.887, -2.39, -17.598], [-2.929, -2.57, -16.837], [-4.812, -0.506, -16.823], [-3.586, -8.647, -16.822], [-7.276, -4.605, -16.735], [-5.497, -6.555, -16.731], [-1.658, -1.441, -16.292], [-8.601, -7.53, -16.23], [-4.167, -5.477, -16.184], [-6.072, -3.468, -16.141], [-6.665, -9.574, -16.164], [-4.736, -9.816, -15.628], [-2.209, -5.687, -15.605], [-6.727, -7.674, -15.583], [-4.2, -3.633, -15.516], [-8.543, -9.364, -15.457], [-6.107, -1.54, -15.432], [-3.517, -1.245, -15.376], [-4.167, -7.305, -15.323], [-1.686, -3.234, -15.262], [-5.942, -5.327, -15.093], [-6.495, -9.64, -14.352], [-2.719, -4.568, -14.168], [-0.209, -0.124, -14.07], [-4.754, -4.4, -13.575], [-3.128, -2.306, -13.335], [-6.043, -7.43, -13.294], [-6.501, -2.532, -13.276], [-3.348, -7.718, -13.177], [-6.365, -9.351, -13.038], [-6.031, -4.404, -13.019], [-3.433, -4.519, -12.961], [-3.222, -9.626, -12.936], [-3.158, -1.846, -11.475], [-6.256, -6.931, -11.42], [-6.32, -1.918, -11.418], [-3.123, -7.01, -11.399], [-6.303, -10.132, -11.351], [-6.262, -5.064, -11.285], [-6.298, -0.037, -11.227], [-3.158, -5.141, -11.224], [-7.829, -7.669, -10.492], [-4.722, -2.559, -10.49], [-1.603, -2.552, -10.472], [-1.575, -4.514, -10.447], [-4.715, -7.662, -10.437], [-7.859, -9.624, -10.404], [-4.742, -9.618, -10.401], [-4.706, -4.512, -10.367], [-7.854, -6.987, -8.673], [-4.719, -1.89, -8.672], [-1.586, -1.892, -8.662], [-7.857, -5.093, -8.606], [-4.714, -6.985, -8.638], [-4.712, 0.004, -8.595], [-1.587, 0.004, -8.592], [-4.717, -5.092, -8.572], [-3.148, -9.619, -7.714], [-3.136, -4.519, -7.707], [-6.296, -4.514, -7.708], [-6.295, -9.613, -7.699], [-6.294, -2.549, -7.733], [-3.134, -7.653, -7.727], [-3.153, -2.556, -7.724], [-6.292, -7.65, -7.719], [-3.142, -5.092, -5.888], [-3.143, -6.987, -5.917], [-6.293, -5.088, -5.888], [-6.292, -6.982, -5.912], [-3.145, -10.187, -5.892], [-6.292, -1.888, -5.92], [-6.291, -10.188, -5.886], [-3.147, -1.888, -5.916], [-4.718, -7.645, -4.994], [-4.718, -9.611, -4.994], [-7.864, -7.645, -4.994], [-7.864, -9.611, -4.994], [-1.573, -2.548, -4.994], [-1.573, -4.514, -4.994], [-4.718, -2.548, -4.994], [-4.718, -4.514, -4.994], [-1.573, -5.086, -3.178], [-7.864, -6.978, -3.178], [-4.718, -5.086, -3.178], [-4.718, -6.978, -3.178], [-7.864, -10.184, -3.178], [-4.718, -1.881, -3.178], [-4.718, -10.184, -3.178], [-1.573, -1.881, -3.178], [-3.145, -7.645, -2.27], [-3.145, -9.611, -2.27], [-6.291, -7.645, -2.27], [-6.291, -9.611, -2.27], [-6.291, -2.548, -2.27], [-6.291, -4.514, -2.27], [-3.145, -2.548, -2.27], [-3.145, -4.514, -2.27], [-6.291, -5.086, -0.454], [-6.291, -6.978, -0.454], [-3.145, -5.086, -0.454], [-3.145, -6.978, -0.454], [-6.291, -10.184, -0.454], [-3.145, -1.881, -0.454], [-3.145, -10.184, -0.454], [-6.291, -1.881, -0.454], [-7.864, -7.645, 0.454], [-7.864, -9.611, 0.454], [-4.718, -7.645, 0.454], [-4.718, -9.611, 0.454], [-4.718, -2.548, 0.454], [-4.718, -4.514, 0.454], [-1.573, -2.548, 0.454], [-1.573, -4.514, 0.454], [-4.718, -5.086, 2.27], [-4.718, -6.978, 2.27], [-1.573, -5.086, 2.27], [-7.864, -6.978, 2.27], [-4.718, -10.184, 2.27], [-1.573, -1.881, 2.27], [-7.864, -10.184, 2.27], [-4.718, -1.881, 2.27], [-6.291, -7.645, 3.178], [-6.291, -9.611, 3.178], [-3.145, -7.645, 3.178], [-3.145, -9.611, 3.178], [-3.145, -2.548, 3.178], [-3.145, -4.514, 3.178], [-6.291, -2.548, 3.178], [-6.291, -4.514, 3.178], [-3.145, -5.086, 4.994], [-3.145, -6.978, 4.994], [-6.291, -5.086, 4.994], [-6.291, -6.978, 4.994], [-3.145, -10.184, 4.994], [-6.291, -1.881, 4.994], [-6.291, -10.184, 4.994], [-3.145, -1.881, 4.994], [-4.718, -7.644, 5.894], [-4.716, -9.61, 5.904], [-7.865, -7.638, 5.896], [-7.86, -9.604, 5.892], [-1.573, -2.541, 5.91], [-1.577, -4.506, 5.909], [-4.717, -2.545, 5.902], [-4.72, -4.509, 5.899], [-4.697, 0.005, 7.674], [-4.732, -5.086, 7.689], [-1.557, 0.006, 7.698], [-1.592, -5.078, 7.705], [-4.722, -6.981, 7.728], [-7.874, -6.972, 7.731], [-4.71, -1.885, 7.742], [-1.568, -1.887, 7.76], [-3.11, -9.61, 8.581], [-6.283, -9.613, 8.6], [-6.298, -4.506, 8.603], [-3.181, -4.506, 8.624], [-6.298, -7.649, 8.612], [-3.152, -7.644, 8.628], [-6.277, -2.549, 8.658], [-3.147, -2.542, 8.671], [-6.192, -0.015, 10.338], [-6.328, -5.085, 10.369], [-3.121, 0.007, 10.378], [-3.224, -5.086, 10.398], [-6.31, -6.961, 10.434], [-3.171, -6.961, 10.473], [-6.237, -1.887, 10.509], [-3.154, -1.865, 10.522], [-4.637, -9.55, 11.115], [-1.621, -4.417, 11.161], [-7.808, -9.545, 11.271], [-4.803, -4.599, 11.382], [-7.874, -7.523, 11.394], [-4.751, -7.514, 11.468], [-1.558, -2.362, 11.519], [-4.691, -2.433, 11.622], [-4.408, -9.838, 12.459], [-1.74, -4.583, 12.539], [-7.83, -9.525, 12.736], [-4.963, -5.168, 12.738], [-0.756, -1.258, 13.715], [-7.626, -7.471, 13.773], [-4.985, -7.045, 13.825], [-3.042, -5.421, 13.82], [-5.01, -3.331, 13.852], [-5.68, -9.527, 13.909], [-2.433, -3.042, 13.916], [-4.398, -0.99, 13.916], [-3.223, -9.111, 13.939], [-6.854, -5.039, 14.018], [-7.568, -9.308, 14.564], [-4.943, -5.192, 14.58], [-6.888, -3.137, 14.639], [-2.543, -1.179, 14.664], [-3.14, -7.251, 14.669], [-5.658, -1.985, 15.206], [-6.275, -8.126, 15.214], [-3.692, -4.064, 15.236], [-8.094, -6.13, 15.277], [-1.23, -0.008, 15.3], [-6.149, -6.265, 16.065], [-4.332, -8.27, 16.064], [-3.687, -2.174, 16.068], [-5.568, -0.13, 16.091], [-1.766, -4.208, 16.126], [-6.215, -9.967, 16.312], [-3.665, -5.891, 16.266], [-1.178, -1.811, 16.272], [-8.102, -7.94, 16.255], [-5.566, -3.844, 16.279], [-5.519, -1.945, 17.084], [-6.152, -8.06, 17.087], [-3.621, -3.988, 17.088], [-4.256, -10.096, 17.11], [-8.004, -6.035, 17.101], [-4.254, -0.823, 17.642], [-4.875, -6.936, 17.636], [-2.371, -2.856, 17.644], [-2.998, -8.969, 17.64], [-6.752, -4.898, 17.644], [-6.705, -2.984, 18.436], [-7.337, -9.098, 18.436], [-4.804, -5.027, 18.433], [-2.295, -0.954, 18.452], [-2.923, -7.061, 18.445], [-4.825, -8.746, 18.666], [-2.304, -4.667, 18.682], [-6.075, -0.592, 18.681], [-6.71, -6.7, 18.672], [-4.2, -2.633, 18.664], [-4.119, -0.739, 19.47], [-4.75, -6.836, 19.465], [-2.252, -2.756, 19.479], [-2.879, -8.868, 19.472], [-6.646, -4.794, 19.47], [-6.003, -9.8, 20.015], [-3.501, -5.694, 20.043], [-0.988, -1.636, 20.02], [-7.908, -7.742, 20.025], [-5.38, -3.674, 20.031], [-5.312, -1.8, 20.859], [-5.958, -7.887, 20.801], [-3.444, -3.797, 20.84], [-4.06, -9.926, 20.831], [-7.861, -5.823, 20.867]]}, "structure_relaxed_in_r2scan": {"lattice_angstrom": [[-6.291, 0.0, 0.0], [-3.145, -10.195, 0.0], [2.081, 0.946, 38.64]], "species": ["Ni", "Ni", "Ni", "Ni", "Ni", "B", "B", "B", "B", "B", "B", "B", "B", "B", "B", "Ni", "Ni", "Ni", "Ni", "Ni", "Ni", "Ni", "Ni", "Ni", "Ni", "B", "B", "B", "B", "Ga", "Ga", "Ga", "Ga", "N", "N", "N", "N", "N", "N", "N", "N", "Al", "Al", "Al", "Al", "Ga", "Ga", "Ga", "N", "Ga", "N", "N", "N", "N", "N", "N", "Al", "N", "Al", "Al", "Al", "N", "N", "N", "N", "Ga", "Ga", "Ga", "Ga", "Al", "N", "Al", "N", "Al", "N", "Al", "N", "Ga", "N", "Ga", "N", "Ga", "N", "Ga", "N", "Al", "N", "Al", "N", "Al", "N", "Al", "N", "Ga", "N", "Ga", "N", "Ga", "N", "Ga", "N", "Al", "N", "Al", "N", "Al", "N", "Al", "N", "Ga", "N", "Ga", "N", "Ga", "N", "Ga", "N", "Al", "N", "Al", "N", "Al", "N", "Al", "N", "Ga", "N", "Ga", "N", "Ga", "N", "Ga", "N", "Al", "N", "Al", "N", "Al", "N", "Al", "N", "Ga", "N", "Ga", "N", "Ga", "N", "Ga", "N", "Al", "Al", "Al", "Al", "N", "N", "N", "N", "N", "N", "N", "N", "Ga", "Ga", "Ga", "Ga", "Al", "Al", "Al", "Al", "N", "N", "N", "N", "N", "N", "N", "N", "Ga", "Ga", "Ga", "Ga", "B", "B", "B", "B", "Ni", "Ni", "Ni", "Ni", "Ni", "Ni", "Ni", "Ni", "Ni", "Ni", "B", "B", "B", "B", "B", "B", "B", "B", "B", "B", "Ni", "Ni", "Ni", "Ni", "Ni", "Ni", "Ni", "Ni", "Ni", "Ni", "B", "B", "B", "B", "B", "B", "B", "B", "B", "B", "Ni", "Ni", "Ni", "Ni", "Ni", "Ni", "Ni", "Ni", "Ni", "Ni", "B", "B", "B", "B", "B", "B", "B", "B", "B", "B", "Ni", "Ni", "Ni", "Ni", "Ni"], "cartesian_positions_angstrom": [[-0.498, -0.344, -17.708], [-7.432, -6.427, -17.661], [-3.042, -4.385, -17.652], [-5.537, -8.462, -17.63], [-4.91, -2.352, -17.576], [-2.95, -2.517, -16.832], [-4.848, -0.451, -16.82], [-3.608, -8.598, -16.795], [-7.319, -4.547, -16.73], [-5.518, -6.52, -16.743], [-1.688, -1.389, -16.302], [-8.646, -7.468, -16.201], [-4.191, -5.419, -16.175], [-6.094, -3.425, -16.128], [-6.674, -9.508, -16.165], [-4.748, -9.772, -15.613], [-2.229, -5.621, -15.58], [-6.752, -7.617, -15.563], [-4.211, -3.566, -15.474], [-8.547, -9.318, -15.416], [-6.131, -1.491, -15.446], [-3.537, -1.159, -15.38], [-4.214, -7.223, -15.267], [-1.727, -3.15, -15.206], [-5.947, -5.264, -15.108], [-6.463, -9.6, -14.352], [-2.685, -4.512, -14.13], [-0.22, -0.11, -14.078], [-4.736, -4.365, -13.588], [-3.135, -2.272, -13.365], [-5.996, -7.412, -13.327], [-6.538, -2.552, -13.315], [-3.315, -7.71, -13.21], [-6.383, -9.336, -13.018], [-6.004, -4.405, -13.0], [-3.429, -4.541, -12.943], [-3.226, -9.614, -12.934], [-3.161, -1.845, -11.471], [-6.244, -6.936, -11.413], [-6.32, -1.919, -11.413], [-3.107, -7.018, -11.391], [-6.308, -10.131, -11.36], [-6.251, -5.068, -11.287], [-6.297, -0.04, -11.239], [-3.156, -5.147, -11.224], [-7.815, -7.671, -10.508], [-4.724, -2.559, -10.516], [-1.604, -2.549, -10.498], [-1.57, -4.513, -10.432], [-4.703, -7.666, -10.461], [-7.859, -9.62, -10.39], [-4.741, -9.615, -10.391], [-4.697, -4.51, -10.35], [-7.847, -6.991, -8.665], [-4.717, -1.895, -8.668], [-1.586, -1.897, -8.66], [-7.854, -5.094, -8.614], [-4.708, -6.991, -8.638], [-4.711, 0.001, -8.603], [-1.587, 0.002, -8.603], [-4.714, -5.094, -8.577], [-3.147, -9.62, -7.707], [-3.132, -4.52, -7.698], [-6.293, -4.515, -7.7], [-6.293, -9.614, -7.692], [-6.293, -2.552, -7.745], [-3.129, -7.657, -7.737], [-3.152, -2.558, -7.734], [-6.286, -7.653, -7.728], [-3.142, -5.093, -5.894], [-3.143, -6.989, -5.912], [-6.293, -5.089, -5.894], [-6.29, -6.984, -5.907], [-3.146, -10.189, -5.899], [-6.291, -1.89, -5.916], [-6.291, -10.19, -5.892], [-3.147, -1.89, -5.91], [-4.718, -7.645, -4.994], [-4.718, -9.611, -4.994], [-7.864, -7.645, -4.994], [-7.864, -9.611, -4.994], [-1.573, -2.548, -4.994], [-1.573, -4.514, -4.994], [-4.718, -2.548, -4.994], [-4.718, -4.514, -4.994], [-1.573, -5.086, -3.178], [-7.864, -6.978, -3.178], [-4.718, -5.086, -3.178], [-4.718, -6.978, -3.178], [-7.864, -10.184, -3.178], [-4.718, -1.881, -3.178], [-4.718, -10.184, -3.178], [-1.573, -1.881, -3.178], [-3.145, -7.645, -2.27], [-3.145, -9.611, -2.27], [-6.291, -7.645, -2.27], [-6.291, -9.611, -2.27], [-6.291, -2.548, -2.27], [-6.291, -4.514, -2.27], [-3.145, -2.548, -2.27], [-3.145, -4.514, -2.27], [-6.291, -5.086, -0.454], [-6.291, -6.978, -0.454], [-3.145, -5.086, -0.454], [-3.145, -6.978, -0.454], [-6.291, -10.184, -0.454], [-3.145, -1.881, -0.454], [-3.145, -10.184, -0.454], [-6.291, -1.881, -0.454], [-7.864, -7.645, 0.454], [-7.864, -9.611, 0.454], [-4.718, -7.645, 0.454], [-4.718, -9.611, 0.454], [-4.718, -2.548, 0.454], [-4.718, -4.514, 0.454], [-1.573, -2.548, 0.454], [-1.573, -4.514, 0.454], [-4.718, -5.086, 2.27], [-4.718, -6.978, 2.27], [-1.573, -5.086, 2.27], [-7.864, -6.978, 2.27], [-4.718, -10.184, 2.27], [-1.573, -1.881, 2.27], [-7.864, -10.184, 2.27], [-4.718, -1.881, 2.27], [-6.291, -7.645, 3.178], [-6.291, -9.611, 3.178], [-3.145, -7.645, 3.178], [-3.145, -9.611, 3.178], [-3.145, -2.548, 3.178], [-3.145, -4.514, 3.178], [-6.291, -2.548, 3.178], [-6.291, -4.514, 3.178], [-3.145, -5.086, 4.994], [-3.145, -6.978, 4.994], [-6.291, -5.086, 4.994], [-6.291, -6.978, 4.994], [-3.145, -10.184, 4.994], [-6.291, -1.881, 4.994], [-6.291, -10.184, 4.994], [-3.145, -1.881, 4.994], [-4.717, -7.645, 5.906], [-4.716, -9.608, 5.895], [-7.866, -7.639, 5.909], [-7.859, -9.602, 5.883], [-1.573, -2.542, 5.922], [-1.577, -4.506, 5.899], [-4.716, -2.546, 5.915], [-4.72, -4.508, 5.891], [-4.697, 0.009, 7.683], [-4.733, -5.082, 7.698], [-1.557, 0.009, 7.707], [-1.593, -5.075, 7.712], [-4.722, -6.979, 7.72], [-7.876, -6.971, 7.725], [-4.707, -1.883, 7.737], [-1.568, -1.885, 7.752], [-3.111, -9.602, 8.573], [-6.281, -9.606, 8.591], [-6.301, -4.498, 8.594], [-3.179, -4.498, 8.613], [-6.297, -7.643, 8.631], [-3.154, -7.639, 8.652], [-6.278, -2.541, 8.678], [-3.144, -2.535, 8.696], [-6.188, -0.002, 10.349], [-6.33, -5.077, 10.378], [-3.124, 0.014, 10.389], [-3.227, -5.078, 10.406], [-6.308, -6.954, 10.427], [-3.178, -6.953, 10.468], [-6.24, -1.875, 10.5], [-3.15, -1.859, 10.527], [-4.638, -9.547, 11.114], [-1.625, -4.415, 11.163], [-7.808, -9.526, 11.25], [-4.805, -4.578, 11.348], [-7.876, -7.51, 11.41], [-4.756, -7.503, 11.505], [-1.554, -2.338, 11.573], [-4.698, -2.426, 11.633], [-4.415, -9.854, 12.466], [-1.768, -4.572, 12.547], [-7.814, -9.524, 12.737], [-4.924, -5.135, 12.73], [-0.782, -1.267, 13.674], [-7.647, -7.492, 13.734], [-4.999, -7.032, 13.818], [-3.054, -5.433, 13.795], [-5.006, -3.344, 13.828], [-5.707, -9.523, 13.871], [-2.429, -3.056, 13.914], [-4.428, -0.985, 13.908], [-3.229, -9.123, 13.927], [-6.855, -5.055, 13.993], [-7.572, -9.303, 14.571], [-4.944, -5.184, 14.581], [-6.869, -3.143, 14.61], [-2.56, -1.173, 14.64], [-3.137, -7.254, 14.659], [-5.652, -1.989, 15.198], [-6.279, -8.113, 15.193], [-3.683, -4.068, 15.235], [-8.087, -6.134, 15.264], [-1.247, 0.0, 15.279], [-6.143, -6.252, 16.062], [-4.328, -8.269, 16.04], [-3.676, -2.171, 16.055], [-5.572, -0.121, 16.068], [-1.748, -4.208, 16.106], [-6.232, -9.953, 16.288], [-3.662, -5.888, 16.251], [-1.187, -1.814, 16.217], [-8.104, -7.942, 16.238], [-5.554, -3.844, 16.269], [-5.518, -1.932, 17.055], [-6.143, -8.045, 17.07], [-3.603, -3.984, 17.071], [-4.258, -10.087, 17.077], [-7.994, -6.03, 17.079], [-4.256, -0.817, 17.622], [-4.868, -6.93, 17.626], [-2.364, -2.851, 17.626], [-3.004, -8.958, 17.618], [-6.742, -4.896, 17.628], [-6.699, -2.972, 18.397], [-7.331, -9.093, 18.402], [-4.791, -5.02, 18.412], [-2.288, -0.945, 18.395], [-2.911, -7.053, 18.41], [-4.833, -8.744, 18.665], [-2.304, -4.664, 18.672], [-6.087, -0.582, 18.66], [-6.712, -6.702, 18.671], [-4.205, -2.632, 18.644], [-4.116, -0.74, 19.444], [-4.748, -6.835, 19.451], [-2.254, -2.744, 19.456], [-2.881, -8.857, 19.445], [-6.644, -4.789, 19.452], [-6.013, -9.802, 19.99], [-3.504, -5.7, 20.026], [-0.987, -1.631, 19.993], [-7.909, -7.737, 20.012], [-5.397, -3.672, 20.021], [-5.304, -1.797, 20.825], [-5.959, -7.879, 20.792], [-3.451, -3.788, 20.8], [-4.067, -9.913, 20.8], [-7.855, -5.82, 20.846]]}}, {"contact_face": "(111)", "contact_strains_percent": [4.9, -3.2], "area_angstrom2": 32.1, "formula": "Al18B26Ga20N38Ni28", "electron_barrier_eV": 1.61, "hole_barrier_eV": 2.58, "interface_energy_J_per_m2": 1.32, "rough_electron_barrier_at_the_opposite_face_eV": 1.82, "k_mesh": [6, 4, 1], "largest_force_eV_per_angstrom": 0.068, "relaxation_settled": true, "thickest_mixed_layer_angstrom": 0.0, "contact_atoms": 54, "contact_atoms_over_3.6_angstrom_from_the_semiconductors": 36, "structure_from_the_learned_potential": {"lattice_angstrom": [[0.0, 5.098, 0.0], [-6.291, 0.0, 0.0], [-0.548, -1.826, 40.103]], "species": ["B", "B", "Ni", "Ni", "Ni", "Ni", "B", "B", "Ni", "Ni", "Ni", "Ni", "B", "B", "Ga", "Ga", "N", "N", "N", "Al", "N", "Al", "N", "Ga", "Ga", "N", "N", "Al", "N", "Al", "N", "N", "Ga", "Ga", "Al", "N", "Al", "N", "Ga", "N", "Ga", "N", "Al", "N", "Al", "N", "Ga", "N", "Ga", "N", "Al", "N", "Al", "N", "Ga", "N", "Ga", "N", "Al", "N", "Al", "N", "Ga", "N", "Ga", "N", "Al", "N", "Al", "N", "Ga", "N", "Ga", "N", "Al", "Al", "N", "N", "N", "N", "Ga", "Ga", "Al", "Al", "N", "N", "N", "N", "Ga", "Ga", "B", "B", "Ni", "Ni", "B", "Ni", "Ni", "B", "B", "B", "Ni", "Ni", "Ni", "Ni", "B", "B", "B", "B", "Ni", "Ni", "Ni", "Ni", "B", "B", "B", "B", "Ni", "Ni", "Ni", "Ni", "B", "B", "B", "B", "Ni", "Ni", "Ni", "Ni", "B", "B"], "cartesian_positions_angstrom": [[-4.394, 0.963, -16.924], [-1.248, 3.532, -16.896], [-5.637, 4.34, -16.883], [-2.462, 1.808, -16.802], [-3.137, 4.396, -16.421], [-0.002, 1.866, -16.41], [-4.342, 2.644, -16.292], [-1.181, 0.162, -16.207], [-4.32, 1.056, -14.946], [-1.292, 3.661, -14.867], [-4.777, 3.627, -14.668], [-1.558, 1.015, -14.462], [-3.086, 4.704, -14.177], [-6.075, 4.99, -14.104], [-3.068, 2.643, -13.265], [-6.242, 2.627, -13.17], [-3.126, 0.615, -13.158], [-0.063, 0.705, -13.021], [-3.13, 3.194, -11.404], [-3.148, 5.094, -11.339], [0.0, 3.219, -11.343], [-0.022, 5.1, -11.279], [-4.714, 0.575, -10.444], [-4.704, 2.538, -10.455], [-1.576, 2.536, -10.441], [-1.597, 0.578, -10.421], [-4.712, 3.206, -8.646], [-4.714, 5.1, -8.612], [-1.576, 3.206, -8.635], [-1.581, 5.099, -8.602], [-6.291, 0.579, -7.722], [-3.15, 0.58, -7.711], [-6.288, 2.545, -7.721], [-3.146, 2.544, -7.713], [-6.29, 0.008, -5.896], [-6.29, 3.21, -5.913], [-3.146, 0.007, -5.891], [-3.146, 3.211, -5.908], [-1.573, 2.55, -4.994], [-1.573, 0.584, -4.994], [-4.718, 2.55, -4.994], [-4.718, 0.584, -4.994], [-4.718, 0.012, -3.178], [-4.718, 3.217, -3.178], [-1.573, 0.012, -3.178], [-1.573, 3.217, -3.178], [-6.291, 2.55, -2.27], [-6.291, 0.584, -2.27], [-3.145, 2.55, -2.27], [-3.145, 0.584, -2.27], [-3.145, 0.012, -0.454], [-3.145, 3.217, -0.454], [-6.291, 0.012, -0.454], [-6.291, 3.217, -0.454], [-4.718, 2.55, 0.454], [-4.718, 0.584, 0.454], [-1.573, 2.55, 0.454], [-1.573, 0.584, 0.454], [-1.573, 0.012, 2.27], [-1.573, 3.217, 2.27], [-4.718, 0.012, 2.27], [-4.718, 3.217, 2.27], [-3.145, 2.55, 3.178], [-3.145, 0.584, 3.178], [-6.291, 2.55, 3.178], [-6.291, 0.584, 3.178], [-6.291, 0.012, 4.994], [-6.291, 3.217, 4.994], [-3.145, 0.012, 4.994], [-3.145, 3.217, 4.994], [-1.575, 2.554, 5.902], [-1.577, 0.588, 5.904], [-4.714, 2.554, 5.9], [-4.717, 0.59, 5.894], [-4.714, 5.107, 7.681], [-1.583, 5.108, 7.698], [-4.702, 3.214, 7.742], [-1.577, 3.214, 7.746], [-6.286, 0.588, 8.571], [-3.162, 0.586, 8.618], [-6.283, 2.544, 8.618], [-3.139, 2.552, 8.67], [-6.272, 5.103, 10.332], [-3.191, 5.112, 10.399], [-6.262, 3.229, 10.452], [-3.115, 3.232, 10.547], [-1.572, 0.637, 11.144], [-4.765, 0.645, 11.285], [-4.712, 2.652, 11.496], [-1.504, 2.642, 11.498], [-1.485, 0.212, 12.5], [-4.915, 0.386, 12.76], [-0.011, 3.84, 13.393], [-3.124, 1.048, 13.626], [-4.949, 2.032, 13.801], [-3.864, 3.794, 13.841], [-0.478, 1.225, 13.906], [-1.889, 4.528, 13.924], [-3.759, 2.151, 15.173], [-0.606, 4.652, 15.224], [-1.868, 2.981, 15.39], [-4.978, 0.424, 15.498], [-5.648, 2.966, 15.757], [-2.464, 0.458, 15.901], [-3.743, 3.828, 15.93], [-0.589, 1.263, 15.975], [-5.632, 1.375, 17.232], [-2.487, 3.908, 17.219], [-3.724, 2.193, 17.345], [-0.555, 4.702, 17.353], [-4.348, 4.799, 17.819], [-1.218, 2.245, 17.792], [-2.434, 0.503, 17.954], [-5.589, 3.063, 17.917], [-1.204, 0.632, 19.204], [-4.352, 3.18, 19.193], [-5.577, 1.447, 19.342], [-2.428, 3.98, 19.344], [-6.221, 4.073, 19.773], [-3.082, 1.516, 19.777], [-4.3, 4.866, 19.914], [-1.167, 2.328, 19.908], [-3.07, 4.99, 21.193], [-6.225, 2.453, 21.165], [-1.163, 0.714, 21.307], [-4.307, 3.248, 21.306], [-1.813, 3.325, 21.763], [-4.946, 0.755, 21.731], [-6.192, 4.148, 21.902], [-3.036, 1.587, 21.912]]}, "structure_relaxed_in_r2scan": {"lattice_angstrom": [[0.0, 5.098, 0.0], [-6.291, 0.0, 0.0], [-0.616, -1.898, 40.108]], "species": ["B", "B", "Ni", "Ni", "Ni", "Ni", "B", "B", "Ni", "Ni", "Ni", "Ni", "B", "B", "Ga", "Ga", "N", "N", "N", "Al", "N", "Al", "N", "Ga", "Ga", "N", "N", "Al", "N", "Al", "N", "N", "Ga", "Ga", "Al", "N", "Al", "N", "Ga", "N", "Ga", "N", "Al", "N", "Al", "N", "Ga", "N", "Ga", "N", "Al", "N", "Al", "N", "Ga", "N", "Ga", "N", "Al", "N", "Al", "N", "Ga", "N", "Ga", "N", "Al", "N", "Al", "N", "Ga", "N", "Ga", "N", "Al", "Al", "N", "N", "N", "N", "Ga", "Ga", "Al", "Al", "N", "N", "N", "N", "Ga", "Ga", "B", "B", "Ni", "Ni", "B", "Ni", "Ni", "B", "B", "B", "Ni", "Ni", "Ni", "Ni", "B", "B", "B", "B", "Ni", "Ni", "Ni", "Ni", "B", "B", "B", "B", "Ni", "Ni", "Ni", "Ni", "B", "B", "B", "B", "Ni", "Ni", "Ni", "Ni", "B", "B"], "cartesian_positions_angstrom": [[-4.36, 1.004, -16.942], [-1.208, 3.574, -16.889], [-5.605, 4.398, -16.882], [-2.424, 1.85, -16.83], [-3.103, 4.448, -16.42], [0.042, 1.919, -16.408], [-4.29, 2.683, -16.291], [-1.139, 0.195, -16.214], [-4.328, 1.073, -14.964], [-1.316, 3.676, -14.861], [-4.778, 3.627, -14.676], [-1.546, 1.029, -14.48], [-3.095, 4.71, -14.162], [-6.053, 4.967, -14.075], [-3.076, 2.641, -13.283], [-6.239, 2.623, -13.193], [-3.131, 0.632, -13.155], [-0.047, 0.698, -13.01], [-3.138, 3.202, -11.393], [-3.157, 5.1, -11.347], [-0.011, 3.217, -11.338], [-0.027, 5.098, -11.279], [-4.721, 0.581, -10.43], [-4.712, 2.543, -10.472], [-1.585, 2.54, -10.454], [-1.604, 0.582, -10.411], [-4.716, 3.206, -8.64], [-4.719, 5.101, -8.619], [-1.579, 3.206, -8.627], [-1.586, 5.1, -8.609], [-6.295, 0.581, -7.715], [-3.154, 0.582, -7.704], [-6.292, 2.545, -7.728], [-3.15, 2.544, -7.72], [-6.291, 0.008, -5.903], [-6.29, 3.209, -5.906], [-3.147, 0.007, -5.897], [-3.146, 3.21, -5.9], [-1.573, 2.55, -4.994], [-1.573, 0.584, -4.994], [-4.718, 2.55, -4.994], [-4.718, 0.584, -4.994], [-4.718, 0.012, -3.178], [-4.718, 3.217, -3.178], [-1.573, 0.012, -3.178], [-1.573, 3.217, -3.178], [-6.291, 2.55, -2.27], [-6.291, 0.584, -2.27], [-3.145, 2.55, -2.27], [-3.145, 0.584, -2.27], [-3.145, 0.012, -0.454], [-3.145, 3.217, -0.454], [-6.291, 0.012, -0.454], [-6.291, 3.217, -0.454], [-4.718, 2.55, 0.454], [-4.718, 0.584, 0.454], [-1.573, 2.55, 0.454], [-1.573, 0.584, 0.454], [-1.573, 0.012, 2.27], [-1.573, 3.217, 2.27], [-4.718, 0.012, 2.27], [-4.718, 3.217, 2.27], [-3.145, 2.55, 3.178], [-3.145, 0.584, 3.178], [-6.291, 2.55, 3.178], [-6.291, 0.584, 3.178], [-6.291, 0.012, 4.994], [-6.291, 3.217, 4.994], [-3.145, 0.012, 4.994], [-3.145, 3.217, 4.994], [-1.574, 2.554, 5.913], [-1.575, 0.59, 5.896], [-4.712, 2.554, 5.912], [-4.716, 0.592, 5.886], [-4.705, 5.114, 7.689], [-1.574, 5.114, 7.707], [-4.684, 3.219, 7.736], [-1.562, 3.218, 7.738], [-6.276, 0.598, 8.564], [-3.152, 0.598, 8.611], [-6.266, 2.554, 8.637], [-3.12, 2.562, 8.693], [-6.26, 5.113, 10.344], [-3.18, 5.124, 10.411], [-6.227, 3.24, 10.441], [-3.072, 3.242, 10.542], [-1.56, 0.642, 11.139], [-4.755, 0.658, 11.272], [-4.67, 2.68, 11.52], [-1.457, 2.651, 11.549], [-1.503, 0.219, 12.504], [-4.92, 0.41, 12.76], [-0.112, 3.83, 13.353], [-3.144, 1.057, 13.632], [-4.968, 2.05, 13.749], [-3.95, 3.83, 13.811], [-0.5, 1.251, 13.869], [-1.959, 4.529, 13.919], [-3.807, 2.183, 15.147], [-0.645, 4.667, 15.191], [-1.908, 2.95, 15.338], [-5.011, 0.422, 15.471], [-5.682, 2.986, 15.725], [-2.489, 0.455, 15.878], [-3.766, 3.828, 15.904], [-0.618, 1.268, 15.946], [-5.654, 1.38, 17.212], [-2.517, 3.909, 17.195], [-3.748, 2.188, 17.322], [-0.583, 4.699, 17.329], [-4.381, 4.814, 17.804], [-1.25, 2.245, 17.774], [-2.454, 0.491, 17.937], [-5.616, 3.063, 17.899], [-1.225, 0.621, 19.197], [-4.38, 3.176, 19.177], [-5.596, 1.438, 19.338], [-2.454, 3.962, 19.326], [-6.265, 4.069, 19.757], [-3.109, 1.503, 19.751], [-4.33, 4.856, 19.897], [-1.191, 2.309, 19.901], [-3.11, 4.982, 21.179], [-6.257, 2.442, 21.162], [-1.192, 0.69, 21.314], [-4.331, 3.227, 21.297], [-1.841, 3.307, 21.748], [-4.977, 0.756, 21.738], [-6.222, 4.129, 21.896], [-3.065, 1.569, 21.904]]}}, {"contact_face": "(021)", "contact_strains_percent": [-1.5, -5.1], "area_angstrom2": 64.1, "formula": "Al36B48Ga36N72Ni50", "electron_barrier_eV": 1.69, "hole_barrier_eV": 2.49, "interface_energy_J_per_m2": 1.38, "rough_electron_barrier_at_the_opposite_face_eV": 1.22, "k_mesh": [4, 4, 1], "largest_force_eV_per_angstrom": 0.105, "relaxation_settled": true, "thickest_mixed_layer_angstrom": 0.0, "contact_atoms": 98, "contact_atoms_over_3.6_angstrom_from_the_semiconductors": 60, "structure_from_the_learned_potential": {"lattice_angstrom": [[-6.291, 0.0, 0.0], [-3.145, -10.195, 0.0], [0.268, 4.662, 37.143]], "species": ["Ni", "Ni", "Ni", "Ni", "Ni", "B", "B", "B", "B", "B", "B", "B", "B", "B", "Ni", "Ni", "Ni", "Ni", "Ni", "Ni", "Ni", "Ni", "Ni", "Ni", "B", "B", "B", "B", "B", "Al", "Al", "N", "Al", "Al", "N", "N", "N", "N", "N", "N", "N", "Ga", "Ga", "Ga", "Ga", "Al", "Al", "Al", "N", "Al", "N", "N", "N", "N", "N", "N", "N", "Ga", "Ga", "Ga", "Ga", "Al", "N", "Al", "N", "Al", "N", "Al", "N", "Ga", "N", "Ga", "N", "Ga", "N", "Ga", "N", "Al", "N", "Al", "N", "Al", "N", "Al", "N", "Ga", "N", "Ga", "N", "Ga", "N", "Ga", "N", "Al", "N", "Al", "N", "Al", "N", "Al", "N", "Ga", "N", "Ga", "N", "Ga", "N", "Ga", "N", "Al", "N", "Al", "N", "Al", "N", "Al", "N", "Ga", "N", "Ga", "N", "Ga", "N", "Ga", "N", "Al", "N", "Al", "N", "Al", "N", "Al", "N", "Ga", "N", "Ga", "N", "Ga", "N", "Ga", "N", "Al", "Al", "Al", "Al", "N", "N", "N", "N", "N", "N", "N", "N", "Ga", "Ga", "Ga", "Ga", "Al", "Al", "Al", "Al", "N", "N", "N", "N", "N", "N", "N", "N", "Ga", "Ga", "Ga", "Ga", "B", "B", "B", "B", "Ni", "Ni", "Ni", "Ni", "Ni", "Ni", "Ni", "Ni", "Ni", "Ni", "B", "B", "B", "B", "B", "B", "B", "B", "B", "B", "Ni", "Ni", "Ni", "Ni", "Ni", "Ni", "Ni", "Ni", "Ni", "Ni", "B", "B", "B", "B", "B", "B", "B", "B", "B", "B", "Ni", "Ni", "Ni", "Ni", "Ni", "Ni", "Ni", "Ni", "Ni", "Ni", "B", "B", "B", "B", "B", "B", "B", "B", "B", "B", "Ni", "Ni", "Ni", "Ni", "Ni"], "cartesian_positions_angstrom": [[-1.858, -4.533, -16.179], [-6.263, -6.525, -16.154], [-4.383, -8.598, -16.119], [-3.764, -2.469, -16.093], [-5.708, -0.42, -16.076], [-6.333, -8.47, -15.331], [-5.757, -2.372, -15.259], [-3.764, -4.355, -15.276], [-8.172, -6.386, -15.29], [-1.39, -0.258, -15.26], [-5.031, -5.477, -14.717], [-7.668, -9.606, -14.691], [-3.171, -7.537, -14.665], [-2.67, -1.458, -14.597], [-5.082, -7.368, -14.067], [-2.437, -3.367, -13.991], [-0.785, -1.598, -13.958], [-4.641, -1.256, -13.916], [-7.589, -7.761, -13.903], [-6.835, -5.379, -13.908], [-3.166, -5.693, -13.882], [-3.243, -9.382, -13.86], [-5.872, -9.787, -13.836], [-4.862, -3.723, -13.594], [-6.852, -3.506, -13.416], [-3.292, -7.601, -12.815], [-3.451, -2.325, -12.681], [-6.316, -7.035, -12.61], [-5.956, -2.3, -12.523], [-3.161, -5.07, -11.465], [-0.014, 0.032, -11.457], [-3.182, -7.047, -11.442], [-3.147, 0.003, -11.408], [-6.297, -4.97, -11.401], [-3.149, -1.916, -11.325], [-6.293, -6.902, -11.217], [-6.215, -1.868, -11.166], [-7.863, -9.612, -10.501], [-1.601, -4.516, -10.487], [-4.727, -9.63, -10.471], [-4.702, -4.532, -10.451], [-7.903, -7.676, -10.442], [-1.564, -2.572, -10.416], [-4.716, -7.691, -10.41], [-4.665, -2.596, -10.299], [-7.871, -5.101, -8.633], [-4.718, 0.008, -8.629], [-1.574, -0.006, -8.621], [-7.884, -6.994, -8.655], [-4.715, -5.118, -8.613], [-4.712, -7.002, -8.634], [-1.577, -1.898, -8.626], [-4.696, -1.88, -8.564], [-6.295, -4.525, -7.743], [-3.146, -9.62, -7.739], [-6.293, -9.611, -7.739], [-3.145, -4.524, -7.729], [-6.3, -7.652, -7.719], [-3.147, -7.66, -7.702], [-6.294, -2.557, -7.696], [-3.128, -2.561, -7.673], [-3.144, -5.093, -5.891], [-3.146, -6.985, -5.911], [-6.292, -5.09, -5.897], [-6.293, -6.984, -5.92], [-3.144, -10.187, -5.895], [-6.293, -1.886, -5.906], [-6.291, -10.182, -5.895], [-3.141, -1.88, -5.894], [-4.718, -7.645, -4.994], [-4.718, -9.611, -4.994], [-7.864, -7.645, -4.994], [-7.864, -9.611, -4.994], [-1.573, -2.548, -4.994], [-1.573, -4.514, -4.994], [-4.718, -2.548, -4.994], [-4.718, -4.514, -4.994], [-1.573, -5.086, -3.178], [-7.864, -6.978, -3.178], [-4.718, -5.086, -3.178], [-4.718, -6.978, -3.178], [-7.864, -10.184, -3.178], [-4.718, -1.881, -3.178], [-4.718, -10.184, -3.178], [-1.573, -1.881, -3.178], [-3.145, -7.645, -2.27], [-3.145, -9.611, -2.27], [-6.291, -7.645, -2.27], [-6.291, -9.611, -2.27], [-6.291, -2.548, -2.27], [-6.291, -4.514, -2.27], [-3.145, -2.548, -2.27], [-3.145, -4.514, -2.27], [-6.291, -5.086, -0.454], [-6.291, -6.978, -0.454], [-3.145, -5.086, -0.454], [-3.145, -6.978, -0.454], [-6.291, -10.184, -0.454], [-3.145, -1.881, -0.454], [-3.145, -10.184, -0.454], [-6.291, -1.881, -0.454], [-7.864, -7.645, 0.454], [-7.864, -9.611, 0.454], [-4.718, -7.645, 0.454], [-4.718, -9.611, 0.454], [-4.718, -2.548, 0.454], [-4.718, -4.514, 0.454], [-1.573, -2.548, 0.454], [-1.573, -4.514, 0.454], [-4.718, -5.086, 2.27], [-4.718, -6.978, 2.27], [-1.573, -5.086, 2.27], [-7.864, -6.978, 2.27], [-4.718, -10.184, 2.27], [-1.573, -1.881, 2.27], [-7.864, -10.184, 2.27], [-4.718, -1.881, 2.27], [-6.291, -7.645, 3.178], [-6.291, -9.611, 3.178], [-3.145, -7.645, 3.178], [-3.145, -9.611, 3.178], [-3.145, -2.548, 3.178], [-3.145, -4.514, 3.178], [-6.291, -2.548, 3.178], [-6.291, -4.514, 3.178], [-3.145, -5.086, 4.994], [-3.145, -6.978, 4.994], [-6.291, -5.086, 4.994], [-6.291, -6.978, 4.994], [-3.145, -10.184, 4.994], [-6.291, -1.881, 4.994], [-6.291, -10.184, 4.994], [-3.145, -1.881, 4.994], [-4.718, -7.641, 5.902], [-4.722, -9.605, 5.892], [-7.863, -7.637, 5.91], [-7.866, -9.603, 5.904], [-1.572, -2.549, 5.895], [-1.569, -4.514, 5.91], [-4.719, -2.542, 5.895], [-4.716, -4.507, 5.897], [-1.592, 0.009, 7.676], [-4.7, -5.092, 7.684], [-4.733, 0.02, 7.697], [-7.844, -5.092, 7.709], [-4.726, -1.875, 7.729], [-1.575, -1.887, 7.731], [-4.713, -6.98, 7.741], [-7.859, -6.984, 7.761], [-3.183, -9.603, 8.586], [-6.296, -9.6, 8.6], [-3.136, -4.512, 8.602], [-6.254, -4.518, 8.616], [-3.154, -2.547, 8.618], [-6.29, -2.555, 8.625], [-6.277, -7.638, 8.665], [-3.15, -7.64, 8.666], [-0.094, 0.001, 10.342], [-3.173, 0.022, 10.37], [-3.13, -5.102, 10.37], [-6.186, -5.102, 10.394], [-3.158, -1.85, 10.442], [-6.316, -1.871, 10.465], [-3.167, -6.969, 10.516], [-6.239, -6.981, 10.52], [-7.94, -9.532, 11.113], [-1.518, -4.506, 11.162], [-4.63, -4.406, 11.298], [-4.777, -9.644, 11.338], [-4.725, -2.37, 11.427], [-1.598, -2.464, 11.44], [-7.851, -7.458, 11.512], [-4.704, -7.562, 11.631], [-8.17, -9.742, 12.463], [-7.696, -4.851, 12.52], [-4.76, -10.088, 12.733], [-4.47, -4.25, 12.745], [-1.823, -1.923, 13.735], [-8.77, -8.126, 13.797], [-4.473, -6.091, 13.78], [-7.078, -6.346, 13.824], [-6.405, -3.994, 13.829], [-4.472, -2.365, 13.868], [-6.215, -0.31, 13.896], [-6.931, -10.095, 13.913], [-5.104, -8.415, 13.988], [-2.604, -4.391, 14.011], [-1.885, -0.104, 14.556], [-4.513, -4.236, 14.566], [-2.602, -6.269, 14.645], [-6.96, -8.221, 14.668], [-6.32, -2.16, 14.662], [-5.777, -5.36, 15.209], [-3.173, -1.294, 15.211], [-3.85, -7.4, 15.229], [-1.371, -3.281, 15.258], [-8.234, -9.401, 15.307], [-5.824, -7.213, 16.071], [-5.127, -1.134, 16.063], [-3.308, -3.157, 16.068], [-3.89, -9.283, 16.09], [-7.699, -5.208, 16.113], [-5.795, -3.523, 16.264], [-8.316, -7.592, 16.3], [-1.349, -1.474, 16.232], [-3.914, -5.563, 16.266], [-6.389, -9.635, 16.303], [-3.3, -1.354, 17.073], [-5.86, -5.42, 17.083], [-8.345, -9.508, 17.114], [-1.456, -3.382, 17.087], [-3.976, -7.459, 17.088], [-4.58, -2.475, 17.625], [-7.125, -6.553, 17.652], [-0.163, -0.441, 17.633], [-2.717, -4.516, 17.639], [-5.216, -8.586, 17.642], [-2.11, -0.311, 18.416], [-4.662, -4.381, 18.425], [-7.167, -8.459, 18.465], [-6.537, -2.341, 18.425], [-2.788, -6.422, 18.459], [-7.174, -4.741, 18.666], [-3.376, -8.824, 18.682], [-2.75, -2.705, 18.662], [-5.298, -6.772, 18.66], [-4.617, -0.667, 18.655], [-4.698, -2.576, 19.453], [-7.256, -6.653, 19.492], [-0.273, -0.527, 19.467], [-2.834, -4.616, 19.474], [-5.322, -8.685, 19.473], [-5.962, -3.698, 19.997], [-8.507, -7.791, 20.065], [-1.547, -1.667, 19.997], [-4.113, -5.736, 20.018], [-6.573, -9.82, 20.019], [-3.495, -1.536, 20.816], [-6.069, -5.612, 20.826], [-8.488, -9.675, 20.869], [-1.623, -3.568, 20.822], [-4.148, -7.621, 20.797]]}, "structure_relaxed_in_r2scan": {"lattice_angstrom": [[-6.291, 0.0, 0.0], [-3.145, -10.195, 0.0], [0.282, 4.622, 37.101]], "species": ["Ni", "Ni", "Ni", "Ni", "Ni", "B", "B", "B", "B", "B", "B", "B", "B", "B", "Ni", "Ni", "Ni", "Ni", "Ni", "Ni", "Ni", "Ni", "Ni", "Ni", "B", "B", "B", "B", "B", "Al", "Al", "N", "Al", "Al", "N", "N", "N", "N", "N", "N", "N", "Ga", "Ga", "Ga", "Ga", "Al", "Al", "Al", "N", "Al", "N", "N", "N", "N", "N", "N", "N", "Ga", "Ga", "Ga", "Ga", "Al", "N", "Al", "N", "Al", "N", "Al", "N", "Ga", "N", "Ga", "N", "Ga", "N", "Ga", "N", "Al", "N", "Al", "N", "Al", "N", "Al", "N", "Ga", "N", "Ga", "N", "Ga", "N", "Ga", "N", "Al", "N", "Al", "N", "Al", "N", "Al", "N", "Ga", "N", "Ga", "N", "Ga", "N", "Ga", "N", "Al", "N", "Al", "N", "Al", "N", "Al", "N", "Ga", "N", "Ga", "N", "Ga", "N", "Ga", "N", "Al", "N", "Al", "N", "Al", "N", "Al", "N", "Ga", "N", "Ga", "N", "Ga", "N", "Ga", "N", "Al", "Al", "Al", "Al", "N", "N", "N", "N", "N", "N", "N", "N", "Ga", "Ga", "Ga", "Ga", "Al", "Al", "Al", "Al", "N", "N", "N", "N", "N", "N", "N", "N", "Ga", "Ga", "Ga", "Ga", "B", "B", "B", "B", "Ni", "Ni", "Ni", "Ni", "Ni", "Ni", "Ni", "Ni", "Ni", "Ni", "B", "B", "B", "B", "B", "B", "B", "B", "B", "B", "Ni", "Ni", "Ni", "Ni", "Ni", "Ni", "Ni", "Ni", "Ni", "Ni", "B", "B", "B", "B", "B", "B", "B", "B", "B", "B", "Ni", "Ni", "Ni", "Ni", "Ni", "Ni", "Ni", "Ni", "Ni", "Ni", "B", "B", "B", "B", "B", "B", "B", "B", "B", "B", "Ni", "Ni", "Ni", "Ni", "Ni"], "cartesian_positions_angstrom": [[-1.865, -4.494, -16.142], [-6.256, -6.496, -16.133], [-4.383, -8.548, -16.097], [-3.804, -2.427, -16.046], [-5.746, -0.39, -16.043], [-6.338, -8.438, -15.317], [-5.804, -2.332, -15.227], [-3.774, -4.322, -15.266], [-8.173, -6.358, -15.283], [-1.435, -0.204, -15.231], [-5.019, -5.464, -14.717], [-7.688, -9.571, -14.684], [-3.18, -7.506, -14.659], [-2.736, -1.396, -14.565], [-5.089, -7.342, -14.038], [-2.466, -3.342, -13.966], [-0.867, -1.54, -13.892], [-4.686, -1.219, -13.903], [-7.616, -7.736, -13.87], [-6.818, -5.369, -13.878], [-3.167, -5.675, -13.857], [-3.272, -9.342, -13.828], [-5.922, -9.739, -13.768], [-4.895, -3.706, -13.57], [-6.844, -3.451, -13.587], [-3.281, -7.543, -12.808], [-3.425, -2.21, -12.714], [-6.337, -7.061, -12.596], [-5.938, -2.239, -12.564], [-3.151, -5.06, -11.489], [-0.018, 0.039, -11.496], [-3.185, -7.037, -11.395], [-3.144, 0.022, -11.424], [-6.283, -4.972, -11.417], [-3.142, -1.892, -11.305], [-6.292, -6.907, -11.198], [-6.212, -1.881, -11.18], [-7.869, -9.613, -10.484], [-1.588, -4.507, -10.48], [-4.723, -9.628, -10.448], [-4.692, -4.522, -10.439], [-7.908, -7.68, -10.445], [-1.563, -2.566, -10.437], [-4.711, -7.694, -10.411], [-4.656, -2.588, -10.321], [-7.867, -5.096, -8.655], [-4.718, 0.01, -8.65], [-1.571, -0.004, -8.638], [-7.88, -6.992, -8.639], [-4.71, -5.111, -8.632], [-4.711, -6.999, -8.617], [-1.57, -1.899, -8.621], [-4.693, -1.881, -8.56], [-6.291, -4.523, -7.733], [-3.143, -9.619, -7.725], [-6.292, -9.612, -7.728], [-3.14, -4.521, -7.72], [-6.299, -7.653, -7.726], [-3.145, -7.66, -7.707], [-6.288, -2.558, -7.708], [-3.124, -2.56, -7.686], [-3.144, -5.092, -5.903], [-3.145, -6.986, -5.899], [-6.292, -5.09, -5.909], [-6.293, -6.986, -5.909], [-3.144, -10.188, -5.906], [-6.292, -1.889, -5.898], [-6.292, -10.183, -5.907], [-3.14, -1.883, -5.887], [-4.718, -7.645, -4.994], [-4.718, -9.611, -4.994], [-7.864, -7.645, -4.994], [-7.864, -9.611, -4.994], [-1.573, -2.548, -4.994], [-1.573, -4.514, -4.994], [-4.718, -2.548, -4.994], [-4.718, -4.514, -4.994], [-1.573, -5.086, -3.178], [-7.864, -6.978, -3.178], [-4.718, -5.086, -3.178], [-4.718, -6.978, -3.178], [-7.864, -10.184, -3.178], [-4.718, -1.881, -3.178], [-4.718, -10.184, -3.178], [-1.573, -1.881, -3.178], [-3.145, -7.645, -2.27], [-3.145, -9.611, -2.27], [-6.291, -7.645, -2.27], [-6.291, -9.611, -2.27], [-6.291, -2.548, -2.27], [-6.291, -4.514, -2.27], [-3.145, -2.548, -2.27], [-3.145, -4.514, -2.27], [-6.291, -5.086, -0.454], [-6.291, -6.978, -0.454], [-3.145, -5.086, -0.454], [-3.145, -6.978, -0.454], [-6.291, -10.184, -0.454], [-3.145, -1.881, -0.454], [-3.145, -10.184, -0.454], [-6.291, -1.881, -0.454], [-7.864, -7.645, 0.454], [-7.864, -9.611, 0.454], [-4.718, -7.645, 0.454], [-4.718, -9.611, 0.454], [-4.718, -2.548, 0.454], [-4.718, -4.514, 0.454], [-1.573, -2.548, 0.454], [-1.573, -4.514, 0.454], [-4.718, -5.086, 2.27], [-4.718, -6.978, 2.27], [-1.573, -5.086, 2.27], [-7.864, -6.978, 2.27], [-4.718, -10.184, 2.27], [-1.573, -1.881, 2.27], [-7.864, -10.184, 2.27], [-4.718, -1.881, 2.27], [-6.291, -7.645, 3.178], [-6.291, -9.611, 3.178], [-3.145, -7.645, 3.178], [-3.145, -9.611, 3.178], [-3.145, -2.548, 3.178], [-3.145, -4.514, 3.178], [-6.291, -2.548, 3.178], [-6.291, -4.514, 3.178], [-3.145, -5.086, 4.994], [-3.145, -6.978, 4.994], [-6.291, -5.086, 4.994], [-6.291, -6.978, 4.994], [-3.145, -10.184, 4.994], [-6.291, -1.881, 4.994], [-6.291, -10.184, 4.994], [-3.145, -1.881, 4.994], [-4.718, -7.642, 5.917], [-4.722, -9.604, 5.882], [-7.863, -7.638, 5.924], [-7.866, -9.602, 5.894], [-1.572, -2.549, 5.909], [-1.569, -4.512, 5.897], [-4.719, -2.542, 5.909], [-4.716, -4.505, 5.885], [-1.591, 0.015, 7.687], [-4.7, -5.088, 7.689], [-4.732, 0.025, 7.708], [-7.844, -5.088, 7.714], [-4.725, -1.873, 7.722], [-1.572, -1.884, 7.723], [-4.712, -6.979, 7.736], [-7.857, -6.982, 7.753], [-3.181, -9.595, 8.58], [-6.296, -9.592, 8.593], [-3.135, -4.503, 8.585], [-6.256, -4.509, 8.598], [-3.152, -2.541, 8.638], [-6.288, -2.548, 8.65], [-6.277, -7.632, 8.69], [-3.146, -7.634, 8.691], [-0.097, 0.009, 10.356], [-3.168, 0.03, 10.383], [-3.135, -5.092, 10.374], [-6.185, -5.09, 10.396], [-3.15, -1.844, 10.433], [-6.311, -1.863, 10.463], [-3.16, -6.959, 10.511], [-6.241, -6.97, 10.52], [-7.939, -9.538, 11.112], [-1.521, -4.5, 11.146], [-4.636, -4.385, 11.254], [-4.777, -9.622, 11.318], [-4.716, -2.353, 11.461], [-1.595, -2.452, 11.464], [-7.848, -7.418, 11.569], [-4.698, -7.551, 11.648], [-8.179, -9.713, 12.472], [-7.685, -4.828, 12.517], [-4.771, -10.05, 12.747], [-4.504, -4.281, 12.725], [-1.815, -1.898, 13.709], [-8.756, -8.11, 13.759], [-4.454, -6.07, 13.755], [-7.074, -6.328, 13.814], [-6.412, -3.968, 13.796], [-4.473, -2.368, 13.843], [-6.227, -0.284, 13.9], [-6.921, -10.082, 13.883], [-5.076, -8.408, 13.973], [-2.614, -4.357, 13.976], [-1.896, -0.101, 14.556], [-4.524, -4.232, 14.563], [-2.617, -6.257, 14.624], [-6.95, -8.215, 14.646], [-6.328, -2.145, 14.654], [-5.788, -5.349, 15.203], [-3.181, -1.295, 15.193], [-3.849, -7.393, 15.229], [-1.388, -3.268, 15.247], [-8.232, -9.399, 15.295], [-5.837, -7.211, 16.049], [-5.135, -1.127, 16.045], [-3.323, -3.164, 16.056], [-3.898, -9.285, 16.068], [-7.723, -5.203, 16.072], [-5.808, -3.516, 16.239], [-8.313, -7.588, 16.262], [-1.353, -1.462, 16.215], [-3.93, -5.56, 16.243], [-6.388, -9.633, 16.287], [-3.308, -1.358, 17.06], [-5.885, -5.418, 17.07], [-8.356, -9.504, 17.099], [-1.47, -3.379, 17.066], [-3.99, -7.466, 17.066], [-4.583, -2.473, 17.611], [-7.137, -6.549, 17.633], [-0.166, -0.436, 17.628], [-2.725, -4.517, 17.612], [-5.225, -8.584, 17.628], [-2.126, -0.31, 18.386], [-4.677, -4.386, 18.377], [-7.187, -8.462, 18.424], [-6.544, -2.349, 18.388], [-2.806, -6.422, 18.405], [-7.177, -4.74, 18.673], [-3.384, -8.819, 18.696], [-2.741, -2.71, 18.672], [-5.305, -6.772, 18.67], [-4.616, -0.662, 18.666], [-4.693, -2.579, 19.433], [-7.272, -6.655, 19.469], [-0.274, -0.526, 19.448], [-2.842, -4.622, 19.455], [-5.338, -8.68, 19.465], [-5.951, -3.707, 19.973], [-8.518, -7.787, 20.041], [-1.526, -1.664, 19.974], [-4.124, -5.737, 20.005], [-6.581, -9.803, 20.006], [-3.48, -1.533, 20.797], [-6.098, -5.624, 20.828], [-8.514, -9.676, 20.891], [-1.62, -3.574, 20.807], [-4.173, -7.622, 20.803]]}}, {"contact_face": "(111)", "contact_strains_percent": [4.9, -3.2], "area_angstrom2": 32.1, "formula": "Al18B27Ga20N38Ni27", "electron_barrier_eV": 1.58, "hole_barrier_eV": 2.6, "interface_energy_J_per_m2": 1.38, "rough_electron_barrier_at_the_opposite_face_eV": 2.02, "k_mesh": [6, 4, 1], "largest_force_eV_per_angstrom": 0.059, "relaxation_settled": true, "thickest_mixed_layer_angstrom": 0.0, "contact_atoms": 54, "contact_atoms_over_3.6_angstrom_from_the_semiconductors": 34, "structure_from_the_learned_potential": {"lattice_angstrom": [[0.0, 5.098, 0.0], [-6.291, 0.0, 0.0], [-2.883, 1.056, 40.207]], "species": ["B", "B", "Ni", "Ni", "Ni", "Ni", "B", "B", "Ni", "Ni", "Ni", "B", "B", "Ga", "N", "Ga", "N", "N", "Al", "N", "Al", "Ga", "N", "N", "Ga", "N", "Al", "Al", "N", "N", "N", "Ga", "Ga", "Al", "N", "Al", "N", "Ga", "N", "Ga", "N", "Al", "N", "Al", "N", "Ga", "N", "Ga", "N", "Al", "N", "Al", "N", "Ga", "N", "Ga", "N", "Al", "N", "Al", "N", "Ga", "N", "Ga", "N", "Al", "N", "Al", "N", "Ga", "N", "Ga", "N", "Al", "Al", "N", "N", "N", "N", "Ga", "Ga", "Al", "Al", "N", "N", "N", "N", "Ga", "Ga", "B", "B", "B", "Ni", "Ni", "B", "B", "Ni", "Ni", "B", "B", "Ni", "Ni", "Ni", "Ni", "B", "B", "B", "B", "Ni", "Ni", "Ni", "Ni", "B", "B", "B", "B", "Ni", "Ni", "Ni", "Ni", "B", "B", "B", "B", "Ni", "Ni", "Ni", "Ni", "B", "B"], "cartesian_positions_angstrom": [[-4.933, 3.628, -16.822], [-1.787, 1.13, -16.755], [-0.507, 2.787, -16.727], [-3.72, 0.255, -16.536], [-3.043, 2.758, -16.38], [-6.178, 0.209, -16.234], [-1.85, 4.521, -16.192], [-4.947, 1.91, -16.106], [-4.88, 3.633, -14.83], [-1.772, 0.971, -14.736], [-1.46, 3.61, -14.583], [-3.448, 4.867, -14.157], [-6.2, 4.964, -14.103], [-3.243, 2.621, -13.288], [-3.178, 0.676, -13.149], [-6.223, 2.565, -13.151], [-0.016, 0.678, -13.013], [-3.155, 3.209, -11.417], [-3.136, 5.107, -11.354], [-6.282, 3.213, -11.334], [-0.005, 5.096, -11.277], [-1.587, 2.54, -10.463], [-4.702, 0.578, -10.432], [-1.588, 0.58, -10.426], [-4.704, 2.54, -10.438], [-1.58, 3.206, -8.646], [-4.711, 5.102, -8.61], [-1.58, 5.101, -8.609], [-4.712, 3.208, -8.632], [-0.0, 0.579, -7.721], [-3.146, 0.581, -7.708], [-0.003, 2.546, -7.725], [-3.143, 2.544, -7.713], [-6.29, 0.008, -5.898], [-6.292, 3.21, -5.913], [-3.145, 0.008, -5.892], [-3.145, 3.211, -5.906], [-1.573, 2.55, -4.994], [-1.573, 0.584, -4.994], [-4.718, 2.55, -4.994], [-4.718, 0.584, -4.994], [-4.718, 0.012, -3.178], [-4.718, 3.217, -3.178], [-1.573, 0.012, -3.178], [-1.573, 3.217, -3.178], [-6.291, 2.55, -2.27], [-6.291, 0.584, -2.27], [-3.145, 2.55, -2.27], [-3.145, 0.584, -2.27], [-3.145, 0.012, -0.454], [-3.145, 3.217, -0.454], [-6.291, 0.012, -0.454], [-6.291, 3.217, -0.454], [-4.718, 2.55, 0.454], [-4.718, 0.584, 0.454], [-1.573, 2.55, 0.454], [-1.573, 0.584, 0.454], [-1.573, 0.012, 2.27], [-1.573, 3.217, 2.27], [-4.718, 0.012, 2.27], [-4.718, 3.217, 2.27], [-3.145, 2.55, 3.178], [-3.145, 0.584, 3.178], [-6.291, 2.55, 3.178], [-6.291, 0.584, 3.178], [-6.291, 0.012, 4.994], [-6.291, 3.217, 4.994], [-3.145, 0.012, 4.994], [-3.145, 3.217, 4.994], [-1.571, 2.555, 5.905], [-1.572, 0.588, 5.909], [-4.719, 2.553, 5.893], [-4.72, 0.59, 5.897], [-4.72, 5.108, 7.685], [-1.569, 5.108, 7.705], [-4.723, 3.217, 7.725], [-1.569, 3.213, 7.75], [-3.156, 0.59, 8.598], [-6.278, 0.585, 8.618], [-3.159, 2.552, 8.628], [-6.278, 2.55, 8.647], [-3.173, 5.105, 10.368], [-6.261, 5.101, 10.394], [-3.176, 3.227, 10.464], [-6.269, 3.216, 10.5], [-1.584, 0.629, 11.197], [-4.704, 0.619, 11.313], [-1.597, 2.627, 11.405], [-4.715, 2.649, 11.532], [-1.544, 5.106, 12.487], [-4.698, 0.567, 12.773], [-1.523, 3.604, 13.353], [-3.442, 2.68, 13.745], [-0.199, 0.221, 13.875], [-4.658, 4.386, 13.989], [-1.507, 1.907, 14.006], [-2.814, 0.15, 14.043], [-5.889, 2.679, 14.03], [-2.73, 1.735, 15.414], [-5.802, 4.249, 15.439], [-1.479, 3.47, 15.574], [-4.643, 0.889, 15.671], [-3.974, 3.419, 16.068], [-0.866, 0.893, 16.11], [-5.889, 2.584, 16.154], [-2.757, 0.067, 16.181], [-3.988, 5.044, 17.453], [-0.844, 2.507, 17.439], [-5.898, 4.223, 17.576], [-2.762, 1.692, 17.585], [-5.262, 1.603, 18.034], [-2.106, 4.159, 18.0], [-0.888, 0.807, 18.168], [-4.022, 3.344, 18.159], [-2.116, 0.674, 19.424], [-5.258, 3.223, 19.414], [-4.03, 4.959, 19.564], [-0.888, 2.424, 19.56], [-3.38, 2.324, 20.003], [-0.238, 4.892, 19.988], [-5.309, 1.535, 20.138], [-2.153, 4.076, 20.129], [-0.246, 1.412, 21.426], [-3.372, 3.946, 21.402], [-2.159, 0.592, 21.539], [-5.286, 3.154, 21.498], [-1.485, 3.053, 21.977], [-4.663, 0.549, 21.968], [-3.425, 2.257, 22.133], [-0.283, 4.822, 22.118]]}, "structure_relaxed_in_r2scan": {"lattice_angstrom": [[0.0, 5.098, 0.0], [-6.291, 0.0, 0.0], [-2.857, 1.093, 40.2]], "species": ["B", "B", "Ni", "Ni", "Ni", "Ni", "B", "B", "Ni", "Ni", "Ni", "B", "B", "Ga", "N", "Ga", "N", "N", "Al", "N", "Al", "Ga", "N", "N", "Ga", "N", "Al", "Al", "N", "N", "N", "Ga", "Ga", "Al", "N", "Al", "N", "Ga", "N", "Ga", "N", "Al", "N", "Al", "N", "Ga", "N", "Ga", "N", "Al", "N", "Al", "N", "Ga", "N", "Ga", "N", "Al", "N", "Al", "N", "Ga", "N", "Ga", "N", "Al", "N", "Al", "N", "Ga", "N", "Ga", "N", "Al", "Al", "N", "N", "N", "N", "Ga", "Ga", "Al", "Al", "N", "N", "N", "N", "Ga", "Ga", "B", "B", "B", "Ni", "Ni", "B", "B", "Ni", "Ni", "B", "B", "Ni", "Ni", "Ni", "Ni", "B", "B", "B", "B", "Ni", "Ni", "Ni", "Ni", "B", "B", "B", "B", "Ni", "Ni", "Ni", "Ni", "B", "B", "B", "B", "Ni", "Ni", "Ni", "Ni", "B", "B"], "cartesian_positions_angstrom": [[-4.95, 3.634, -16.819], [-1.811, 1.133, -16.758], [-0.522, 2.796, -16.708], [-3.763, 0.271, -16.599], [-3.057, 2.753, -16.359], [-6.218, 0.212, -16.227], [-1.902, 4.532, -16.174], [-4.973, 1.932, -16.098], [-4.864, 3.671, -14.831], [-1.809, 0.992, -14.738], [-1.469, 3.655, -14.557], [-3.461, 4.871, -14.137], [-6.208, 4.982, -14.101], [-3.262, 2.625, -13.3], [-3.193, 0.679, -13.129], [-6.193, 2.581, -13.174], [0.022, 0.698, -13.005], [-3.147, 3.216, -11.407], [-3.135, 5.11, -11.346], [-6.275, 3.222, -11.333], [0.006, 5.103, -11.282], [-1.578, 2.549, -10.481], [-4.696, 0.589, -10.415], [-1.58, 0.589, -10.421], [-4.698, 2.548, -10.45], [-1.575, 3.21, -8.643], [-4.707, 5.107, -8.612], [-1.576, 5.106, -8.617], [-4.708, 3.212, -8.625], [0.002, 0.584, -7.714], [-3.14, 0.586, -7.702], [0.0, 2.548, -7.732], [-3.138, 2.547, -7.72], [-6.291, 0.009, -5.904], [-6.291, 3.21, -5.906], [-3.145, 0.008, -5.898], [-3.144, 3.211, -5.899], [-1.573, 2.55, -4.994], [-1.573, 0.584, -4.994], [-4.718, 2.55, -4.994], [-4.718, 0.584, -4.994], [-4.718, 0.012, -3.178], [-4.718, 3.217, -3.178], [-1.573, 0.012, -3.178], [-1.573, 3.217, -3.178], [-6.291, 2.55, -2.27], [-6.291, 0.584, -2.27], [-3.145, 2.55, -2.27], [-3.145, 0.584, -2.27], [-3.145, 0.012, -0.454], [-3.145, 3.217, -0.454], [-6.291, 0.012, -0.454], [-6.291, 3.217, -0.454], [-4.718, 2.55, 0.454], [-4.718, 0.584, 0.454], [-1.573, 2.55, 0.454], [-1.573, 0.584, 0.454], [-1.573, 0.012, 2.27], [-1.573, 3.217, 2.27], [-4.718, 0.012, 2.27], [-4.718, 3.217, 2.27], [-3.145, 2.55, 3.178], [-3.145, 0.584, 3.178], [-6.291, 2.55, 3.178], [-6.291, 0.584, 3.178], [-6.291, 0.012, 4.994], [-6.291, 3.217, 4.994], [-3.145, 0.012, 4.994], [-3.145, 3.217, 4.994], [-1.571, 2.555, 5.913], [-1.571, 0.59, 5.904], [-4.72, 2.552, 5.9], [-4.719, 0.591, 5.891], [-4.719, 5.113, 7.695], [-1.567, 5.113, 7.718], [-4.721, 3.22, 7.714], [-1.564, 3.216, 7.74], [-3.155, 0.598, 8.596], [-6.276, 0.593, 8.619], [-3.156, 2.559, 8.636], [-6.274, 2.558, 8.661], [-3.177, 5.116, 10.386], [-6.253, 5.113, 10.419], [-3.17, 3.239, 10.441], [-6.262, 3.226, 10.488], [-1.585, 0.62, 11.209], [-4.7, 0.639, 11.322], [-1.594, 2.632, 11.412], [-4.703, 2.659, 11.539], [-1.547, 5.087, 12.508], [-4.667, 0.613, 12.818], [-1.576, 3.554, 13.354], [-3.505, 2.586, 13.712], [-0.204, 0.206, 13.866], [-4.69, 4.325, 13.923], [-1.543, 1.863, 14.03], [-2.84, 0.082, 14.032], [-5.919, 2.639, 13.989], [-2.751, 1.712, 15.407], [-5.803, 4.21, 15.405], [-1.492, 3.474, 15.572], [-4.661, 0.897, 15.655], [-3.982, 3.403, 16.043], [-0.885, 0.89, 16.087], [-5.906, 2.578, 16.125], [-2.769, 0.05, 16.172], [-4.01, 5.036, 17.435], [-0.849, 2.499, 17.431], [-5.922, 4.226, 17.552], [-2.772, 1.693, 17.582], [-5.266, 1.592, 18.023], [-2.114, 4.159, 17.994], [-0.899, 0.816, 18.161], [-4.037, 3.345, 18.14], [-2.129, 0.687, 19.422], [-5.266, 3.228, 19.406], [-4.047, 4.966, 19.566], [-0.897, 2.44, 19.555], [-3.376, 2.341, 19.995], [-0.242, 4.902, 19.97], [-5.306, 1.545, 20.129], [-2.157, 4.099, 20.125], [-0.234, 1.427, 21.419], [-3.364, 3.96, 21.408], [-2.158, 0.63, 21.546], [-5.298, 3.183, 21.496], [-1.487, 3.08, 21.966], [-4.651, 0.559, 21.978], [-3.426, 2.291, 22.139], [-0.278, 4.843, 22.107]]}}], "notes_on_the_results": {"notes": ["the search could add or remove atoms at the chemical potentials given, as if from a reservoir, and the interface energy includes what that gained; had the two crystals been their only source, with pure elements left over or the alloy's proportions shifted, the same cells would give 1.41 J/m², or less if those elements reacted in turn"]}, "run_times": ["structure search with the learned potential PET-MAD, 8 runs (129 to 267 atoms): 426 to 1,225 s each on 16 vCPUs (AMD EPYC, Intel Xeon).", "r²SCAN relaxation in our DFT code, 4 runs (130 to 250 atoms): 234 to 569 s each on 16 vCPUs (Intel Xeon).", "r²SCAN single point in our DFT code (250 atoms): 7,003 s on 16 vCPUs (Intel Xeon).", "r²SCAN single point in our DFT code, 3 runs (130 to 242 atoms): 100 to 476 s each on 16 vCPUs (Intel Xeon)."]}